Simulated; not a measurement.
{"material": "amorphous ZrO₂", "defect": "Ir in place of Zr", "method": "These results are calculated by density functional theory, in the hybrid HSE06 unless a key names another functional. The film is modelled by 6 periodic cells, with no surface, which were chosen from 12 for a low energy and a wide gap. First the learned potential PET-MAD-S 1.6 quenched them from the melt at about 70 K/ps, with springs to keep hot anions from pairing. r²SCAN then aged each by keeping whichever of over 100 local disturbances lowered it, and r²SCAN+rVV10 relaxed it to zero stress. Plain r²SCAN then relaxed its atoms once more. Each site is a random Zr atom of a cell. The film only relaxes about the defect, and isn't melted or annealed with it, so an impurity that was there during growth may be bonded otherwise. Our plane-wave PAW DFT code relaxed each charge at fixed volume and spin, first in r²SCAN (500 eV) from distorted starts and from the neighbouring charges' structures, and then in HSE06 (450 eV) from the best of those, at Γ. Spin–orbit coupling and zero-point motion are left out. Charged cells have Kumagai and Oba's correction, and vertical levels that of Gake et al., both in our own code, with the film's dielectric constants from perturbation theory in r²SCAN, at Γ in one to three of its cells.", "known_error": "In our tests, mostly on vacancies, H and main-group guests in oxides and nitrides, a site's thermodynamic level in HSE06 moved by 0.05 eV in VASP at the same structures (root mean square), by 0.2 in a cell four times as large, and by 0.2 with 60% more starts, which moved a mean of six sites by 0.1. Most hardly moved, and a few by 1 eV or more. Those starts moved HSE06's vertical levels by 0.4 eV, and formation energies in both HSE06 and r²SCAN by 0.2, apart from two sites in Si₃N₄. Where we compared them, HSE06's gaps of such cells lay from about 1.5 eV under measured ones (SiO₂ and AlN) to about 1 over (Nb₂O₅), so whether a level near an edge is in a real film's gap isn't settled.", "check_against_measurements": "In HSE06, eleven vertical levels in amorphous oxides were 0.9 eV from measured absorption, photoemission and detrapping energies (root mean square), which misses our bar of 0.6, though an absorption also has the attraction that these leave out. The error in a change was 1.2 eV, against 2.1 for predicting none. HSE06's thermodynamic levels in two silicate glasses failed against redox potentials in melts: under 80% of pairs were in order, and changes were worse than predicting none. A melt compensates each charge and these cells don't, and the errors follow the defect's charge, by about 1 eV for each unit.", "definitions": "A level is the Fermi level at which two relaxed charges are equal in energy, whatever barrier lies between them. A vertical level keeps the atoms of its first charge, and has no attraction between electron and hole. Each method's edges are its own highest filled and lowest empty levels of the same cell with nothing added. They can be tail states, and they and the film's own traps can lie on the miscoordinated atoms that a fast quench leaves. U is the level at which a charge gains an electron less that at which it loses one. It is given only at sites where every carrier is on or beside the defect, and the spin on the Ir changes in both steps with no bond between anions made or broken, so its mean needn't be the difference of the mean levels. A carrier counts as spread if under about half of it lies in a sphere of 15 atoms' volume. So small a cell can't hold a shallow, hydrogen-like state. A state with no unpaired electron is spin-restricted. Each method has its own state of each charge, which is the lowest that it found, except that one with a spread carrier has to be 0.7 eV lower to count, and one with a carrier trapped elsewhere 0.5 eV. Charges that weren't tried can be lower, as the film itself can trap further carriers. A bond is any contact within 0.45 Å of the covalent radii's sum that no third atom bridges at over 80°. Formation energies have the Fermi level at the method's own valence edge, and exchange atoms with fcc Ir and ω-Zr. They leave out what the glass itself gained, where undoing the defect shows a gain. If the Ir held all the change, its formal valence would be the charge plus 4. An atom's spin or share is that in its Voronoi cell.", "charges_tried": ["+1", "0", "−1", "−2", "−3"], "site": "6 of 6", "place_angstrom": [7.09, 1.93, 6.89], "bonds_of_the_Zr_that_was_there_in_r2scan": "O at 2.07, O at 2.10, O at 2.11, O at 2.14, O at 2.15, O at 2.20 Å", "the_host_cells_atoms_by_number_of_bonds_in_r2scan": {"O": {"2": 3, "3": 46, "4": 23}, "Zr": {"5": 1, "6": 15, "7": 19, "8": 1}}, "structure_before_relaxing_made_from_the_r2scan_host": {"lattice_angstrom": [[10.994, 0.081, 0.074], [0.081, 10.905, 0.126], [0.074, 0.126, 11.398]], "positions_angstrom": {"O1": [4.86, 6.27, 2.72], "O2": [1.33, 9.78, 9.16], "O3": [1.56, 4.63, 2.19], "O4": [8.63, 9.08, 5.44], "O5": [1.15, 8.59, 0.86], "O6": [3.17, 3.55, 7.18], "O7": [1.29, 1.63, 1.76], "O8": [3.25, 0.79, 4.55], "O9": [8.78, 1.88, 11.35], "O10": [1.94, 6.89, 8.3], "O11": [4.23, 0.2, 7.14], "O12": [4.74, 4.0, 4.58], "O13": [1.36, 8.25, 5.72], "O14": [10.68, 7.02, 3.38], "O15": [9.12, 9.49, 0.29], "O16": [6.85, 5.17, 5.95], "O17": [9.93, 2.84, 2.06], "O18": [4.96, 5.86, 8.53], "O19": [7.55, 9.6, 9.31], "O20": [2.74, 5.62, 5.71], "O21": [7.05, 10.8, 6.62], "O22": [7.15, 7.21, 10.56], "O23": [6.08, 8.7, 4.34], "O24": [2.41, 1.27, 8.63], "O25": [8.53, 10.79, 3.04], "O26": [8.61, 3.41, 7.22], "O27": [5.68, 0.13, 3.44], "O28": [7.58, 5.42, 1.07], "O29": [0.25, 1.06, 4.26], "O30": [7.29, 3.99, 10.38], "O31": [9.87, 10.48, 9.27], "O32": [3.7, 9.11, 5.3], "O33": [3.99, 8.4, 8.26], "O34": [10.1, 6.32, 1.08], "O35": [4.88, 6.81, 5.82], "O36": [9.74, 4.17, 11.08], "O37": [2.22, 6.03, 0.09], "O38": [5.79, 3.35, 7.77], "O39": [5.4, 1.76, 5.48], "O40": [8.26, 4.4, 3.23], "O41": [3.13, 10.69, 11.05], "O42": [10.56, 3.95, 4.82], "O43": [4.65, 7.76, 10.76], "O44": [3.84, 3.52, 2.21], "O45": [0.65, 4.57, 8.17], "O46": [1.56, 3.14, 10.99], "O47": [7.77, 1.54, 8.84], "O48": [0.28, 0.12, 0.01], "O49": [0.97, 2.34, 6.91], "O50": [8.19, 2.13, 5.07], "O51": [9.76, 0.25, 6.69], "O52": [10.43, 7.45, 10.1], "O53": [6.68, 10.76, 0.66], "O54": [9.17, 5.47, 8.89], "O55": [4.88, 5.27, 11.4], "O56": [10.93, 6.08, 6.26], "O57": [7.51, 7.74, 2.2], "O58": [3.2, 4.48, 9.71], "O59": [2.13, 3.36, 4.54], "O60": [9.99, 8.19, 7.39], "O61": [2.49, 6.91, 3.2], "O62": [8.65, 6.5, 4.8], "O63": [4.62, 2.54, 10.69], "O64": [10.85, 9.64, 4.29], "O65": [10.77, 2.22, 9.39], "O66": [2.59, 9.57, 2.97], "O67": [6.43, 2.47, 2.07], "O68": [5.2, 10.3, 9.78], "O69": [3.85, 0.82, 1.68], "O70": [1.78, 10.8, 6.7], "O71": [5.13, 8.7, 1.71], "O72": [6.96, 8.06, 7.41], "Zr73": [1.81, 3.17, 8.94], "Zr74": [4.86, 4.76, 6.45], "Zr75": [8.81, 6.31, 2.68], "Zr76": [0.59, 2.77, 3.28], "Zr77": [10.78, 2.15, 0.3], "Zr78": [8.27, 11.0, 10.63], "Zr79": [2.06, 10.68, 1.35], "Zr80": [8.59, 9.63, 7.56], "Zr81": [4.85, 0.69, 11.36], "Zr82": [5.99, 8.37, 9.26], "Zr83": [1.09, 4.3, 6.12], "Zr84": [8.92, 3.3, 9.26], "Zr85": [1.01, 6.73, 1.73], "Zr86": [5.31, 10.55, 5.5], "Zr87": [2.97, 1.64, 6.38], "Zr88": [1.74, 10.13, 4.79], "Zr89": [10.83, 6.56, 8.28], "Zr90": [9.38, 0.24, 4.6], "Zr91": [4.16, 8.17, 3.35], "Zr92": [8.58, 4.17, 5.24], "Zr93": [4.9, 2.08, 3.3], "Zr94": [6.91, 7.29, 5.61], "Zr95": [8.93, 6.11, 10.81], "Zr96": [6.99, 9.75, 2.47], "Zr97": [0.28, 0.51, 7.99], "Zr98": [10.95, 9.33, 10.79], "Zr99": [10.35, 7.87, 5.25], "Zr100": [8.01, 3.36, 1.32], "Zr101": [3.33, 10.3, 8.94], "Zr102": [2.94, 4.11, 0.49], "Zr103": [3.01, 7.53, 6.56], "Zr104": [3.26, 4.99, 3.58], "Zr105": [5.44, 4.09, 9.67], "Zr106": [3.37, 6.56, 9.74], "Zr107": [5.81, 6.78, 0.9], "Ir108": [7.09, 1.93, 6.89]}}, "gap_in_hse06_ev": 5.24, "gap_in_r2scan_ev": 4.07, "levels": [{"charges": "+1/0", "above_valence_edge_in_hse06_ev": 1.96, "below_conduction_edge_in_hse06_ev": 3.28, "above_valence_edge_in_r2scan_ev": 1.38}, {"charges": "0/−1", "above_valence_edge_in_hse06_ev": 2.78, "below_conduction_edge_in_hse06_ev": 2.46, "above_valence_edge_in_r2scan_ev": 1.96}, {"charges": "−1/−2", "above_valence_edge_in_hse06_ev": 2.97, "below_conduction_edge_in_hse06_ev": 2.27, "above_valence_edge_in_r2scan_ev": 2.25}, {"charges": "−2/−3", "above_valence_edge_in_hse06_ev": 3.34, "below_conduction_edge_in_hse06_ev": 1.9, "above_valence_edge_in_r2scan_ev": 2.49}], "vertical_levels": [{"from_charge": "+1", "to_charge": "0", "above_valence_edge_in_hse06_ev": 2.97, "below_conduction_edge_in_hse06_ev": 2.27}, {"from_charge": "0", "to_charge": "+1", "above_valence_edge_in_hse06_ev": 0.95, "below_conduction_edge_in_hse06_ev": 4.29}, {"from_charge": "0", "to_charge": "−1", "above_valence_edge_in_hse06_ev": 3.44, "below_conduction_edge_in_hse06_ev": 1.8}, {"from_charge": "−1", "to_charge": "0", "above_valence_edge_in_hse06_ev": 1.32, "below_conduction_edge_in_hse06_ev": 3.92}, {"from_charge": "−1", "to_charge": "−2", "above_valence_edge_in_hse06_ev": 3.98, "below_conduction_edge_in_hse06_ev": 1.26}, {"from_charge": "−2", "to_charge": "−1", "above_valence_edge_in_hse06_ev": 2.0, "below_conduction_edge_in_hse06_ev": 3.24}, {"from_charge": "−2", "to_charge": "−3", "above_valence_edge_in_hse06_ev": 4.67, "below_conduction_edge_in_hse06_ev": 0.57}, {"from_charge": "−3", "to_charge": "−2", "above_valence_edge_in_hse06_ev": 2.39, "below_conduction_edge_in_hse06_ev": 2.85}], "u_by_charge_in_hse06_ev": {"0": 0.82, "−1": 0.19, "−2": 0.38}, "states_in_hse06": [{"charge": "+1", "unpaired_electrons": 2, "carriers": "on or beside the defect", "lowest_of_the_charges_tried_at_fermi_levels": "below 1.96 eV", "formation_energy_in_r2scan_ev": 8.51, "correction_included_in_hse06_ev": 0.11, "bonds_of_the_added_Ir": "O at 1.85, O at 1.93, O at 1.99, O at 2.02, O at 2.04, O at 2.06 Å", "atoms_with_most_spin": [{"atom": "Ir108", "spin": 1.16}, {"atom": "O39", "spin": 0.42, "from_the_added_atom_angstrom": 1.8, "bonds": "Ir at 1.85, Zr at 2.22 Å"}, {"atom": "O47", "spin": 0.25, "from_the_added_atom_angstrom": 1.9, "bonds": "Ir at 1.93, Zr at 2.26, Zr at 2.31 Å"}], "unpaired_electrons_tried_in_either_method": [0, 2, 4], "starts": {"HSE06": 1, "r²SCAN": 14}, "largest_force_ev_per_angstrom": 0.027, "relaxed_positions_of_atoms_that_moved_over_0.15_angstrom": {"O3": [1.62, 4.78, 2.11], "O7": [1.1, 1.57, 1.9], "O8": [3.76, 0.92, 4.67], "O9": [8.79, 1.9, 11.19], "O11": [4.92, 0.87, 6.99], "O12": [4.55, 3.76, 4.63], "O14": [10.69, 6.86, 3.42], "O21": [7.34, 10.96, 6.48], "O24": [2.62, 1.32, 8.63], "O25": [8.67, 10.46, 3.0], "O26": [8.45, 2.94, 7.2], "O27": [5.93, 0.25, 3.49], "O29": [0.56, 0.78, 4.42], "O38": [5.87, 3.49, 7.84], "O39": [6.59, 2.41, 5.42], "O42": [10.4, 4.0, 5.04], "O47": [7.36, 1.52, 8.96], "O50": [9.17, 1.95, 4.39], "O51": [10.06, -0.01, 6.66], "O59": [1.89, 3.35, 4.46], "O64": [10.98, 9.44, 4.27], "O67": [6.4, 2.47, 1.92], "O70": [2.18, 10.76, 6.85], "Zr76": [0.13, 2.5, 3.56], "Zr86": [5.46, 10.54, 5.39], "Zr88": [1.82, 10.01, 4.88], "Zr90": [9.48, -0.04, 4.59], "Zr92": [8.37, 3.71, 5.17], "Zr93": [4.85, 2.1, 3.1], "Ir108": [6.72, 1.83, 7.17]}}, {"charge": "0", "unpaired_electrons": 1, "carriers": "on or beside the defect", "lowest_of_the_charges_tried_at_fermi_levels": "above 1.96 eV and below 2.78 eV", "formation_energy_in_r2scan_ev": 9.89, "bonds_of_the_added_Ir": "O at 1.96, O at 1.98, O at 2.02, O at 2.04, O at 2.06, O at 2.16 Å", "atoms_with_most_spin": [{"atom": "Ir108", "spin": 0.65}, {"atom": "O39", "spin": 0.2, "from_the_added_atom_angstrom": 2.0, "bonds": "Ir at 1.96, Zr at 2.19, Zr at 2.61, Zr at 2.83 Å"}], "other_minima": [{"uncorrected_energy_over_this_in_hse06_ev": 0.43, "unpaired_electrons": 3}], "unpaired_electrons_tried_in_either_method": [1, 3, 5], "starts": {"HSE06": 2, "r²SCAN": 17}, "largest_force_ev_per_angstrom": 0.037, "relaxed_positions_of_atoms_that_moved_over_0.15_angstrom": {"O3": [1.64, 4.78, 2.09], "O7": [1.09, 1.56, 1.9], "O8": [3.74, 0.94, 4.66], "O11": [4.83, 0.76, 7.03], "O12": [4.51, 3.78, 4.63], "O14": [10.69, 6.81, 3.42], "O21": [7.34, 10.93, 6.46], "O24": [2.57, 1.31, 8.64], "O25": [8.67, 10.42, 3.0], "O26": [8.43, 2.94, 7.18], "O27": [5.87, 0.2, 3.44], "O29": [0.55, 0.76, 4.41], "O38": [5.87, 3.48, 7.83], "O39": [6.47, 2.28, 5.25], "O42": [10.33, 3.93, 5.07], "O47": [7.45, 1.51, 9.0], "O50": [9.14, 1.89, 4.32], "O51": [10.06, 0.0, 6.65], "O59": [1.83, 3.39, 4.42], "O62": [8.59, 6.65, 4.71], "O64": [10.99, 9.41, 4.25], "O67": [6.41, 2.46, 1.92], "O70": [2.15, 10.75, 6.84], "Zr76": [0.09, 2.49, 3.56], "Zr86": [5.47, 10.57, 5.4], "Zr88": [1.82, 10.0, 4.87], "Zr90": [9.49, -0.08, 4.58], "Zr92": [8.24, 3.57, 5.16], "Zr104": [3.11, 4.94, 3.59], "Ir108": [6.71, 1.82, 7.14]}}, {"charge": "−1", "unpaired_electrons": 2, "carriers": "on or beside the defect", "lowest_of_the_charges_tried_at_fermi_levels": "above 2.78 eV and below 2.97 eV", "formation_energy_in_r2scan_ev": 11.86, "correction_included_in_hse06_ev": 0.06, "bonds_of_the_added_Ir": "O at 1.90, O at 1.92, O at 1.99, O at 2.02 Å", "atoms_with_most_spin": [{"atom": "Ir108", "spin": 1.43}, {"atom": "O38", "spin": 0.19, "from_the_added_atom_angstrom": 1.9, "bonds": "Ir at 1.90, Zr at 2.11, Zr at 2.16 Å"}, {"atom": "O21", "spin": 0.17, "from_the_added_atom_angstrom": 1.9, "bonds": "Ir at 1.92, Zr at 2.13, Zr at 2.18 Å"}], "other_minima": [{"uncorrected_energy_over_this_in_hse06_ev": 0.28, "unpaired_electrons": 2}], "unpaired_electrons_tried_in_either_method": [0, 2, 4], "starts": {"HSE06": 2, "r²SCAN": 20}, "largest_force_ev_per_angstrom": 0.027, "relaxed_positions_of_atoms_that_moved_over_0.15_angstrom": {"O4": [8.69, 9.26, 5.47], "O6": [3.43, 3.41, 7.33], "O11": [4.15, -0.01, 7.12], "O20": [2.64, 5.52, 5.8], "O25": [8.59, 10.59, 2.99], "O26": [9.38, 3.63, 7.07], "O30": [7.41, 4.14, 10.27], "O38": [6.06, 3.45, 7.83], "O39": [5.28, 1.75, 5.71], "O42": [10.47, 3.98, 4.66], "O47": [7.85, 1.68, 8.78], "O50": [8.44, 1.96, 4.7], "O62": [8.56, 6.74, 4.74], "O63": [4.84, 2.41, 10.56], "Zr83": [0.8, 4.26, 6.09], "Zr84": [9.05, 3.43, 9.04], "Zr92": [8.49, 3.79, 5.27], "Ir108": [6.61, 1.74, 7.23]}}, {"charge": "−2", "unpaired_electrons": 1, "carriers": "on or beside the defect", "lowest_of_the_charges_tried_at_fermi_levels": "above 2.97 eV and below 3.34 eV", "formation_energy_in_r2scan_ev": 14.1, "correction_included_in_hse06_ev": 0.24, "bonds_of_the_added_Ir": "O at 1.95, O at 2.00, O at 2.09, O at 2.10, Zr at 3.18 Å", "atoms_with_most_spin": [{"atom": "Ir108", "spin": 0.82}], "other_minima": [{"uncorrected_energy_over_this_in_hse06_ev": 0.17, "unpaired_electrons": 1}], "unpaired_electrons_tried_in_either_method": [1, 3], "starts": {"HSE06": 2, "r²SCAN": 20}, "largest_force_ev_per_angstrom": 0.016, "relaxed_positions_of_atoms_that_moved_over_0.15_angstrom": {"O4": [8.71, 9.25, 5.46], "O6": [3.48, 3.39, 7.35], "O11": [4.19, 0.04, 7.11], "O19": [7.51, 9.74, 9.26], "O20": [2.61, 5.53, 5.82], "O25": [8.59, 10.58, 2.98], "O26": [9.52, 3.67, 7.02], "O30": [7.45, 4.19, 10.32], "O36": [9.87, 4.17, 10.91], "O38": [6.12, 3.53, 7.87], "O42": [10.42, 3.99, 4.62], "O47": [7.91, 1.75, 8.78], "O50": [8.45, 1.93, 4.66], "O59": [1.97, 3.42, 4.58], "O62": [8.56, 6.76, 4.73], "O63": [4.89, 2.41, 10.57], "Zr83": [0.69, 4.23, 6.11], "Zr84": [9.06, 3.44, 9.01], "Zr92": [8.45, 3.75, 5.29], "Zr104": [3.15, 4.97, 3.71], "Ir108": [6.67, 1.83, 7.1]}}, {"charge": "−3", "unpaired_electrons": 0, "carriers": "on or beside the defect", "lowest_of_the_charges_tried_at_fermi_levels": "above 3.34 eV", "formation_energy_in_r2scan_ev": 16.59, "correction_included_in_hse06_ev": 0.4, "bonds_of_the_added_Ir": "O at 2.02, O at 2.08, O at 2.09, O at 2.13, Zr at 2.80 Å", "unpaired_electrons_tried_in_either_method": [0, 2, 4], "starts": {"HSE06": 1, "r²SCAN": 20}, "largest_force_ev_per_angstrom": 0.023, "relaxed_positions_of_atoms_that_moved_over_0.15_angstrom": {"O3": [1.58, 4.8, 2.08], "O5": [1.03, 8.68, 0.91], "O6": [3.51, 3.37, 7.35], "O7": [1.03, 1.65, 1.82], "O11": [4.36, 0.06, 7.12], "O12": [4.54, 3.91, 4.62], "O15": [9.06, 9.62, 0.19], "O17": [9.87, 3.11, 1.89], "O19": [7.47, 9.83, 9.19], "O20": [2.57, 5.52, 5.79], "O21": [7.38, 10.98, 6.23], "O25": [8.55, 10.54, 3.03], "O26": [9.59, 3.68, 6.99], "O29": [0.42, 0.82, 4.32], "O30": [7.47, 4.19, 10.32], "O36": [9.95, 4.21, 10.81], "O38": [6.14, 3.57, 7.86], "O40": [8.03, 4.37, 3.3], "O42": [10.32, 4.22, 4.64], "O47": [8.0, 1.78, 8.66], "O49": [1.15, 2.35, 6.93], "O50": [9.12, 2.02, 4.31], "O51": [9.99, 0.17, 6.64], "O54": [9.17, 5.63, 8.81], "O59": [1.74, 3.45, 4.45], "O62": [8.57, 6.71, 4.71], "O63": [4.97, 2.37, 10.52], "O64": [10.93, 9.51, 4.25], "O69": [3.73, 0.92, 1.63], "O70": [1.93, 10.76, 6.78], "O72": [6.9, 8.2, 7.36], "Zr74": [5.01, 4.63, 6.48], "Zr76": [0.08, 2.57, 3.44], "Zr77": [10.78, 2.28, 0.23], "Zr78": [8.29, 11.17, 10.54], "Zr83": [0.65, 4.23, 6.11], "Zr84": [9.11, 3.46, 8.98], "Zr86": [5.46, 10.54, 5.48], "Zr87": [3.14, 1.58, 6.44], "Zr90": [9.43, 0.03, 4.59], "Zr92": [8.39, 3.66, 5.34], "Zr93": [4.73, 2.03, 3.29], "Zr102": [2.9, 4.25, 0.55], "Zr104": [3.01, 4.92, 3.71], "Ir108": [6.82, 1.94, 6.9]}}]}